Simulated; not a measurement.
{"formula": "Zr2IrGa", "space_group": "P2_1/m", "property": "relaxed structure and formation energy", "method": {"name": "r²SCAN", "program": "dft", "known_error": "On alloys and other crystals with few anions or none in our tests, it missed measured formation enthalpies by 0.05 eV per atom and volumes by 1.5% on average. Its competing phases and elements may have used one too. Put on one zero, their energies agreed within 0.13 meV per atom in nine of ten, but about one magnetic run in fifty ended in another state."}, "notes": ["A learned potential took the relaxation's first steps, and DFT finished it. No distortion of lower symmetry was looked for, except any that an order of spins or orbitals brings, so the crystal may be unstable against one.", "The values with spin–orbit coupling rest on a further run, with no atom moved. All the others leave it out.", "The hull is built from a list of measured and predicted phases of these elements, in the same method. Most of those were relaxed by a learned potential and then loosely by DFT, which in a few left the potential's cell as it was.", "In our tests the cohesive energies of 22 transition metals missed by 0.4 eV per atom on average, and a compound carries its elements' errors in proportion.", "The states at the Fermi level are averaged over about 0.1 eV.", "A label such as Zr1 counts that element's sites, in the structure's order.", "The formation energy is relative to ω-Zr (lower in r²SCAN than its usual form), fcc Ir and α-Ga.", "Our list of phases has no other structure of this formula, so none was compared."], "values": {"formation_energy_eV_per_atom": -0.839, "energy_above_hull_meV_per_atom": 9, "cohesive_energy_eV_per_atom": 6.17, "band_gap_eV": 0.0, "states_at_fermi_level_per_eV_per_atom": 0.53, "unenhanced_sommerfeld_coefficient_mJ_per_K2_per_mol_of_atoms": 1.26, "density_g_per_cm3": 9.65, "volume_Å3_per_atom": 19.12, "magnetic_order": "none", "formation_energy_with_spin_orbit_eV_per_atom": -0.842, "band_gap_with_spin_orbit_eV": 0.0, "states_at_fermi_level_with_spin_orbit_per_eV_per_atom": 0.53, "dimensions_of_bonding": 3, "is_polar": false, "nearest_neighbours_Å": {"Ir–Ga": 2.71, "Zr–Ir": 2.75}, "neighbours": {"Zr1": "4 Ir (2 at 2.76, 1 at 2.82 and 1 at 3.01 Å), 3 Ga (2 at 2.85 and 1 at 2.92 Å) and 8 Zr at 3.32 to 3.75 Å", "Zr2": "3 Ir (2 at 2.75 and 1 at 2.86 Å), 4 Ga (1 at 2.85, 2 at 2.88 and 1 at 2.91 Å) and 8 Zr at 3.32 to 3.80 Å", "Ir": "2 Ga at 2.71 Å and 7 Zr at 2.75 to 3.01 Å", "Ga": "2 Ir at 2.71 Å and 7 Zr at 2.85 to 2.92 Å"}, "lowest_mixture_of_other_formulas": [{"formula": "ZrGa", "space_group": "I4_1/amd", "share_of_atoms": 0.5, "formation_energy_eV_per_atom": -0.724, "structure_is_from": "the Materials Project"}, {"formula": "ZrIr", "space_group": "Cmcm", "share_of_atoms": 0.5, "formation_energy_eV_per_atom": -0.972, "structure_is_from": "the Materials Project"}], "energy_above_that_mixture_meV_per_atom": 9}, "structure": {"cell": {"a": 5.501, "b": 4.197, "c": 7.067, "beta": 110.38}, "sites": [["Zr", "2e", 0.2012, 0.25, 0.4376], ["Zr", "2e", 0.2316, 0.25, 0.9155], ["Ir", "2e", 0.6539, 0.25, 0.2918], ["Ga", "2e", 0.6798, 0.25, 0.7879]], "relaxed_in": "r²SCAN", "before_relaxation": {"source": "a calculated one from the Alexandria database", "space_group": "P2_1/m", "cell": {"a": 5.529, "b": 4.246, "c": 7.053, "beta": 110.62}, "sites": [["Zr", "2e", 0.199, 0.25, 0.4356], ["Zr", "2e", 0.231, 0.25, 0.9168], ["Ir", "2e", 0.6532, 0.25, 0.2925], ["Ga", "2e", 0.6801, 0.25, 0.7878]]}}, "notes_on_the_results": {"notes": ["The relaxed crystal is itself among the listed phases, one from Alexandria.", "No lower state came from starting with parallel or opposed spins."]}, "run_times": {"relaxation_and_ground_state": ["The learned potential PET-MAD, first guess at the structure, which DFT may not use (8 atoms): 22 s on 4 vCPUs (AMD EPYC).", "r²SCAN single point, 13 runs: from 7 s (8 atoms, 240 k-points, light settings) to 86 s (16 atoms, 120 k-points, spin-polarised, light settings) on 4 vCPUs, summing to 6.2 min.", "r²SCAN relaxation (8 atoms, 270 k-points, 9 steps): 65 s on 4 vCPUs (Intel Xeon Platinum 8175M).", "r²SCAN single point with band energies (8 atoms, 294 k-points, bands at 416 k-points): 24 s on 4 vCPUs (AMD EPYC 9R45).", "r²SCAN single point with density of states (8 atoms, 120 k-points, 960-point k-mesh for the density of states): 16 s on 4 vCPUs (AMD EPYC 9R45).", "r²SCAN+SOC single point with density of states (8 atoms, 120 k-points, 960-point k-mesh for the density of states): 76 s on 4 vCPUs (Intel Xeon 6975P-C).", "Together these used 38 vCPU-minutes."]}}